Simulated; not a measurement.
{"property": "binding energies and charge levels of a defect pair", "host": "β-Ga₂O₃", "formula": "Ga2O3", "space_group": "C2/m", "defect": "S on a site of O next to an interstitial O", "symbol": "S_O–O_i", "method": "The defects' values and the gaps are calculated by DFT, and not measured. The main ones are the hybrid HSE06's, with PBE0's and r²SCAN's beside them where those were obtained. The program is the DFT code, a plane-wave PAW code, at 420 eV, with one mean-value k-point in each supercell. In every functional the cell is held at r²SCAN's lattice, and the host's sites and the distances between them are r²SCAN's. At each charge r²SCAN relaxed many starts in the small cell (sites, bonds made or broken, spins and random moves), and the best of those in the main cell. HSE06 then relaxed the best few at the charges that might be stable, with further starts where a carrier might settle on one atom. PBE0, whose gap is wider, relaxed HSE06's lowest states again. Charged cells have Kumagai and Oba's correction (Phys. Rev. B 89, 195205), by our own code, with the static permittivity. Band edges are the perfect crystal's in the same functional, a hybrid's from a coarse mesh plus r²SCAN's change to a fine one, and they aren't shifted to the measured gap. As a check of the size, r²SCAN's lowest structures were relaxed again in the large cell. There is no spin–orbit coupling, dispersion term or vibrational energy. Each run's spin is collinear and fixed. Open shells with no net spin were tried only on dangling bonds in a covalent crystal, or where some moments had turned over by themselves. Holes on separate anions were mostly tried only with parallel spins, so their net spin is undecided.", "known_error": "Against 60 measured levels of pairs, most of them in Si and none a deep one in an oxide, this method's HSE06 missed by 0.09 eV on average and by at most 0.42, so close levels or spins may be in the wrong order, and 14 of the 60 came out metastable or at or beyond a band's edge. Against 18 measured binding energies HSE06 missed by 0.21 eV on average and by at most 0.74, nearly always binding too strongly. Other functionals' values weren't checked against measurements. Levels in wide-gap oxides and nitrides are probably less sure, since they move with the share of exact exchange. The large cell moved about 95% of r²SCAN's levels and bindings by 0.09 eV or less, though it tends to move a layered host's further. Searching 61 defects again, with three times the random moves, found a lower state in HSE06 for 5 of them, by 0.2 to 0.5 eV, and at 7 of 183 stable charges.", "definitions": "The two parts are nearest neighbours of their kinds of site, and an interstitial lies beside its partner or on an atom beside it. A binding energy is the separate parts' energy less the pair's, so it's positive where they attract. At a fixed charge the parts share it in the cheapest way that their counted states allow, which may leave a hole (h⁺) or an electron (e⁻) to the crystal. At a given Fermi level each has its own stable charge, and electrons come and go at that level. A neutral defect is the lowest of its neutral state and its charged ones with their carriers given to the crystal, at the band's edge or self-trapped. Each charge has the lowest sites, shape and spin that were found for it, so a level may join states on unlike sites. Levels are thermodynamic. Stable charges, structures and unlabelled values are HSE06's. A level at or just beyond an edge is of a localised state, and may lie inside the real gap, above all where HSE06's is too narrow. Another functional's values are for the same charges, from its own valence band, and may lie outside its own gap. They're left out where no such state was obtained in it, or its lowest isn't counted. A state isn't counted if a carrier has over 30% of its weight spread on the far half of the atoms, so shallow, hydrogen-like levels are missing, and such a donor or acceptor shows as charged across the gap. Nor is one in which the host breaks down at an extreme charge, by joining its anions with more holes than the parts bring or by further atoms leaving their sites, though most that have a milder charge's shape do count, as do most pairs with v_O at +2. Such states weren't searched in full. A state's energy is its cell's less the perfect cell's, with its electrons exchanged at the valence band's top and no reservoir for its atoms. Its nearest atoms are in Å from its middle. An atom's moment is the spin in its share of the cell, which can be a neighbour's dangling bond's. A small v is a vacancy.", "notes_with_values_in_HSE06_unless_they_name_another_method": ["Some of these results are doubtful; see the notes after them."], "band_gap_eV": {"HSE06": 4.18, "PBE0": 4.9, "r2SCAN": 3.03}, "binding_energies": {"at_fixed_charge": [{"reaction": "S_O(+4) + O_i(0) → S_O–O_i(+4)", "doubt": "Undecided, since in HSE06 it would move by +3.2 eV with the rearranged states that aren't counted.", "binding_eV": {"HSE06": 1.08, "PBE0": 1.08}}, {"reaction": "S_O(+2) + O_i(0) → S_O–O_i(+2)", "binding_eV": {"HSE06": 2.78, "PBE0": 2.78, "r2SCAN": 2.82, "r2SCAN_in_the_large_cell": 2.83}}, {"reaction": "S_O(0) + O_i(0) → S_O–O_i(0)", "binding_eV": {"HSE06": 1.45, "PBE0": 1.44, "r2SCAN": 1.49, "r2SCAN_in_the_large_cell": 1.51}}, {"reaction": "S_O(0) + O_i(-2) → S_O–O_i(-2)", "binding_eV": {"HSE06": -0.19, "PBE0": -0.19, "r2SCAN": -0.21, "r2SCAN_in_the_large_cell": -0.16}}], "by_fermi_level_in_HSE06": [{"fermi_level": "the host's own trapped hole's", "reaction": "S_O(+4) + O_i(+1) + e⁻ → S_O–O_i(+4)", "doubt": "Undecided, since in HSE06 it would move by +2.8 eV with the rearranged states that aren't counted.", "binding_eV": {"HSE06": -0.13}}, {"fermi_level": "mid-gap", "reaction": "S_O(0) + O_i(0) → S_O–O_i(+2) + 2 e⁻", "binding_eV": {"HSE06": 1.7}}, {"fermi_level": "the conduction band's bottom", "reaction": "S_O(0) + O_i(-2) → S_O–O_i(-2)", "binding_eV": {"HSE06": -0.19}}], "between_neutral_defects_in_HSE06": {"binding_eV": {"HSE06": 1.45}, "with_their_carriers_in_the_crystal": []}}, "stable_charges_in_HSE06": [4, 2, 0, -2], "charge_transition_levels": [{"transition": "(+4/+2)", "above_valence_band_eV": {"HSE06": 0.33, "PBE0": 0.72}, "below_conduction_band_in_HSE06_eV": 3.85}, {"transition": "(+2/0)", "above_valence_band_eV": {"HSE06": 2.22, "PBE0": 2.61, "r2SCAN": 1.3, "r2SCAN_in_the_large_cell": 1.3}, "below_conduction_band_in_HSE06_eV": 1.96}, {"transition": "(0/-2)", "above_valence_band_eV": {"HSE06": 4.11, "PBE0": 4.5, "r2SCAN": 3.19, "r2SCAN_in_the_large_cell": 3.18}, "below_conduction_band_in_HSE06_eV": 0.07}], "levels_of_metastable_charges_between": [{"transition": "(+2/+1)", "above_valence_band_eV": {"HSE06": 2.5, "r2SCAN": 1.44}, "below_conduction_band_in_HSE06_eV": 1.69}, {"transition": "(+1/0)", "above_valence_band_eV": {"HSE06": 1.94, "r2SCAN": 1.17}, "below_conduction_band_in_HSE06_eV": 2.24}, {"transition": "(-1/-2)", "above_valence_band_eV": {"HSE06": 3.1, "r2SCAN": 2.31}, "below_conduction_band_in_HSE06_eV": 1.08}], "parts_alone": {"S_O": {"stable_charges_in_HSE06": [4, 2, 0], "charge_transition_levels": [{"transition": "(+4/+2)", "above_valence_band_eV": {"HSE06": 1.18, "PBE0": 1.57, "r2SCAN": 0.25, "r2SCAN_in_the_large_cell": 0.26}, "below_conduction_band_in_HSE06_eV": 3.0}, {"transition": "(+2/0)", "above_valence_band_eV": {"HSE06": 1.55, "PBE0": 1.94, "r2SCAN": 0.64, "r2SCAN_in_the_large_cell": 0.64}, "below_conduction_band_in_HSE06_eV": 2.63}], "levels_of_metastable_charges_between": [{"transition": "(+4/+3)", "above_valence_band_eV": {"HSE06": 1.83, "r2SCAN": 0.7}, "below_conduction_band_in_HSE06_eV": 2.35}, {"transition": "(+3/+2)", "above_valence_band_eV": {"HSE06": 0.53, "r2SCAN": -0.2}, "below_conduction_band_in_HSE06_eV": 3.65}, {"transition": "(+2/+1)", "above_valence_band_eV": {"HSE06": 2.06, "PBE0": 2.45, "r2SCAN": 0.9, "r2SCAN_in_the_large_cell": 0.9}, "below_conduction_band_in_HSE06_eV": 2.13}, {"transition": "(+1/0)", "above_valence_band_eV": {"HSE06": 1.05, "PBE0": 1.43, "r2SCAN": 0.38, "r2SCAN_in_the_large_cell": 0.38}, "below_conduction_band_in_HSE06_eV": 3.14}]}, "O_i": {"stable_charges_in_HSE06": [1, 0, -2], "charge_transition_levels": [{"transition": "(+1/0)", "above_valence_band_eV": {"HSE06": 1.45, "PBE0": 1.84, "r2SCAN": 0.64, "r2SCAN_in_the_large_cell": 0.65}, "below_conduction_band_in_HSE06_eV": 2.73}, {"transition": "(0/-2)", "above_valence_band_eV": {"HSE06": 3.29, "PBE0": 3.69, "r2SCAN": 2.34, "r2SCAN_in_the_large_cell": 2.34}, "below_conduction_band_in_HSE06_eV": 0.89}], "levels_of_metastable_charges_between": [{"transition": "(0/-1)", "above_valence_band_eV": {"HSE06": 3.55, "PBE0": 3.94, "r2SCAN": 2.43, "r2SCAN_in_the_large_cell": 2.43}, "below_conduction_band_in_HSE06_eV": 0.64}, {"transition": "(-1/-2)", "above_valence_band_eV": {"HSE06": 3.04, "PBE0": 3.43, "r2SCAN": 2.25, "r2SCAN_in_the_large_cell": 2.26}, "below_conduction_band_in_HSE06_eV": 1.15}]}}, "states": [{"method": "HSE06", "charge": 4, "stable_for_fermi_levels_eV": [0.0, 0.33], "net_spin_μB": 0, "structure": "One S lies between the sites, with 2 O at 1.57 to 1.59 Å and 3 Ga at 2.32 to 2.59 Å. One O lies between the sites, with 1 O at 1.45 Å and 1 Ga at 2.01 Å. A 3-fold site of O is empty, 1.83 Å from the S and 1.14 Å from the O. Those two atoms are 2.42 Å apart. Of the host's other atoms, these have drawn apart: Ga–O from 1.94 to 2.75 Å, Ga–O from 1.94 to 2.73 Å and Ga–O from 1.94 to 2.77 Å.", "energy_eV": {"HSE06": -903.466}, "of_which_Kumagai_Oba_correction_eV": 2.677, "nearest_atoms": ["S 0.11 1.37 -0.11", "O 0.29 -1.03 -0.23", "O 1.62 -1.45 -0.63", "O 1.66 1.37 -0.32", "O -0.35 2.89 -0.10", "Ga -0.89 -0.33 -1.70", "Ga -0.71 -2.07 1.61", "Ga -0.88 1.15 1.98", "Ga -1.09 2.78 -1.92", "O -0.39 -3.48 0.39", "O -0.92 -0.42 2.95", "Ga 2.49 -1.80 1.06"], "next_state_found": {"method": "HSE06", "higher_by_eV": {"HSE06": 0.45}, "net_spin_μB": 0, "structure": "One O lies between the sites, with 1 S at 1.58 Å, 2 Ga at 1.93 to 2.14 Å and 1 O at 2.41 Å. One S lies between the sites, with 2 O at 1.58 to 1.60 Å and 1 Ga at 2.36 Å. One O lies between the sites, with 1 O at 1.43 Å and 2 Ga at 1.96 to 2.21 Å. A 3-fold site of O is empty, 1.95 Å from the O, 1.10 Å from the S and 4.45 Å from the O. A 3-fold site of O is empty, 1.10 Å from the O, 2.61 Å from the S and 1.76 Å from the O. The two empty sites are 3.04 Å apart. Of the host's other atoms, these have drawn apart: Ga–O from 1.94 to 2.64 Å."}}, {"method": "HSE06", "charge": 2, "stable_for_fermi_levels_eV": [0.33, 2.22], "net_spin_μB": 0, "structure": "One S lies between the sites, with 2 O at 1.57 to 1.59 Å and 3 Ga at 2.31 to 2.65 Å. Of the host's other atoms, these have drawn apart: O–Ga from 1.94 to 3.04 Å and Ga–O from 1.94 to 2.81 Å.", "energy_eV": {"HSE06": -902.803}, "of_which_Kumagai_Oba_correction_eV": 0.826, "nearest_atoms": ["S 0.00 0.00 0.00", "O -0.44 1.51 -0.01", "O 1.56 -0.17 -0.22", "Ga -1.02 -0.76 1.93", "O -0.67 -2.26 0.56", "Ga -1.32 1.05 -1.80", "Ga -1.12 -2.06 -1.24"], "next_state_found": {"method": "HSE06", "higher_by_eV": {"HSE06": 0.03}, "net_spin_μB": 0, "structure": "One S lies between the sites, with 2 O at 1.58 to 1.59 Å and 3 Ga at 2.31 to 2.64 Å. Of the host's other atoms, these have drawn apart: Ga–O from 1.94 to 3.04 Å and O–Ga from 1.94 to 2.80 Å."}}, {"method": "HSE06", "charge": 1, "stable_for_fermi_levels_eV": null, "net_spin_μB": 1, "structure": "One S lies between the sites, with 1 O at 1.58 Å and 2 Ga at 2.30 to 2.67 Å. Of the host's other atoms, these have drawn apart: Ga–O from 1.83 to 2.64 Å. Its largest moments, in μB, are 0.59 on S, 0.13 on O, 0.11 on O and 0.10 on O.", "energy_eV": {"HSE06": -900.306}, "of_which_Kumagai_Oba_correction_eV": 0.266}, {"method": "HSE06", "charge": 0, "stable_for_fermi_levels_eV": [2.22, 4.11], "net_spin_μB": 0, "structure": "One O lies between the sites, with 1 S at 1.54 Å, 2 Ga at 1.97 Å and 5 O at 2.36 to 2.48 Å. One S lies on a 3-fold site of O, with 1 O at 1.54 Å and 3 Ga at 2.26 to 2.30 Å. Those two atoms are 1.54 Å apart.", "energy_eV": {"HSE06": -898.364}, "of_which_Kumagai_Oba_correction_eV": 0, "nearest_atoms": ["O -0.76 0.00 -0.09", "S 0.76 0.00 0.09", "Ga -1.98 1.48 -0.54", "Ga -1.98 -1.49 -0.53", "Ga 1.47 0.00 2.24", "Ga 1.28 -1.70 -1.36", "Ga 1.28 1.70 -1.36", "O -1.75 1.61 1.32", "O -1.75 -1.61 1.33", "O -3.07 0.00 -0.88", "O -0.67 -1.63 -1.95", "O -0.67 1.63 -1.95"], "next_state_found": {"method": "HSE06", "higher_by_eV": {"HSE06": 0.29}, "net_spin_μB": 0, "structure": "One S lies between the sites, with 1 O at 1.65 Å and 3 Ga at 2.22 to 2.68 Å. Of the host's other atoms, these have drawn apart: Ga–O from 1.83 to 2.57 Å."}}, {"method": "HSE06", "charge": -1, "stable_for_fermi_levels_eV": null, "net_spin_μB": 1, "structure": "One O lies between the sites, with 3 Ga at 1.88 to 2.06 Å, 1 S at 2.15 Å and 1 O at 2.30 Å. One S lies 0.97 Å from a 3-fold site of O, with 3 O at 2.15 to 2.66 Å and 3 Ga at 2.27 to 2.45 Å. Those two atoms are 2.15 Å apart. Its largest moments, in μB, are 0.41 on S, 0.33 on O and 0.12 on O.", "energy_eV": {"HSE06": -893.237}, "of_which_Kumagai_Oba_correction_eV": 0.009}, {"method": "HSE06", "charge": -2, "stable_for_fermi_levels_eV": [4.11, 4.18], "net_spin_μB": 0, "structure": "One O lies between the sites, with 3 Ga at 1.88 to 1.90 Å and 4 O at 2.40 to 2.44 Å. One S lies on a 4-fold site of O, with 4 Ga at 2.19 to 2.33 Å and 1 O at 2.80 Å. Those two atoms are 3.03 Å apart. Of the host's other atoms, these have drawn together: Ga–Ga from 3.30 to 2.73 Å and Ga–Ga from 3.30 to 2.72 Å.", "energy_eV": {"HSE06": -890.137}, "of_which_Kumagai_Oba_correction_eV": 0.354, "nearest_atoms": ["O 0.45 0.00 1.45", "S -0.45 0.00 -1.45", "Ga 1.45 1.44 2.11", "Ga 1.45 -1.44 2.12", "Ga 1.39 0.00 -0.20", "Ga -2.16 0.01 -0.09", "Ga -0.24 1.62 -3.12", "Ga -0.24 -1.62 -3.11", "O 1.44 -1.83 0.27", "O 1.42 1.84 0.25", "O -1.97 0.00 1.68", "O 2.65 0.00 2.50", "O 0.12 1.58 3.48", "O 0.11 -1.59 3.47"], "next_state_found": {"method": "HSE06", "higher_by_eV": {"HSE06": 0.03}, "net_spin_μB": 0, "structure": "One O lies between the sites, with 3 Ga at 1.85 to 1.89 Å and 3 O at 2.36 to 2.38 Å. One S lies 0.32 Å from a 3-fold site of O, with 3 Ga at 2.17 to 2.26 Å and 1 O at 2.78 Å. Those two atoms are 3.59 Å apart. Of the host's other atoms, these have drawn together: Ga–Ga from 3.30 to 2.77 Å."}}], "search": {"charges_tried": [-4, -3, -2, -1, 0, 1, 2, 3, 4, 5, 6], "r2SCAN_relaxations_in_the_small_cell": 679, "r2SCAN_relaxations_in_the_main_cell": 72, "HSE06_relaxations": 47}, "host_crystal": {"lattice": "relaxed in r²SCAN", "primitive_cell_Å": ["0.0000 3.0389 0.0000", "-1.3883 0.0000 5.6397", "6.1273 -1.5195 0.0024"], "atoms_Å": ["Ga 0.7000 0.0000 1.6630", "Ga 4.0390 1.5195 3.9792", "Ga 3.9246 0.0000 1.0480", "Ga 0.8144 1.5195 4.5941", "O 1.1667 0.0000 3.4363", "O 3.5723 1.5195 2.2059", "O 2.0360 0.0000 0.3591", "O 2.7030 1.5195 5.2830", "O 5.0319 0.0000 4.2674", "O -0.2929 1.5195 1.3748"], "static_permittivity_in_r2SCAN_xx_yy_zz": [10.2, 10.4, 12.2], "supercells": {"small": {"atoms": 80, "nearest_image_Å": 9.5}, "main": {"atoms": 170, "nearest_image_Å": 12.6, "matrix": [[-2, -2, -1], [-4, 1, 0], [1, -1, -2]], "k_point": [0.23, -0.188, -0.083]}, "large": {"atoms": 340, "nearest_image_Å": 16.3}}}, "notes_on_the_results": {"notes_with_values_in_HSE06_unless_they_name_another_method": ["S_O–O_i(+4) is metastable: in r²SCAN the same atoms are 2.43 eV lower as another defect, which isn't counted and wasn't itself searched. There: One S lies 0.93 Å from a 6-fold site of Ga, with 3 O at 1.53 Å and 1 Ga at 2.26 Å. One Ga lies between the sites, with 4 O at 1.81 to 1.93 Å and 1 S at 2.26 Å. Those two atoms are 2.26 Å apart.", "S_O–O_i(+4) has a charge correction of 2.7 eV, so its energy is less sure.", "S_O–O_i(+4) fits a point charge poorly, so its correction may be off by 0.2 eV, by a rough estimate.", "S_O–O_i(+2) is simply an interstitial S, since the O has taken the site back, so its binding is the gain from that exchange.", "S_O–O_i(+3) has a state in which atoms of the host have joined or left their sites, which isn't counted, whether the host or a guest holds the further holes. It would lie under the less positive charges for a Fermi level below 1.40 eV.", "S_O–O_i(+4) has a state in which atoms of the host have joined or left their sites, which isn't counted, whether the host or a guest holds the further holes. It would lie under the less positive charges for a Fermi level below 2.07 eV. The state that is given lies 3.48 eV above it.", "S_O–O_i(+5) has a state in which atoms of the host have joined or left their sites, which isn't counted, whether the host or a guest holds the further holes. It would lie under the less positive charges for a Fermi level below 1.21 eV.", "S_O–O_i(+6) has a state in which atoms of the host have joined or left their sites, which isn't counted, whether the host or a guest holds the further holes. It would lie under the less positive charges for a Fermi level below 1.65 eV.", "S_O(+4) has a charge correction of 2.5 eV, so its energy is less sure.", "S_O(+4) has a state in which atoms of the host have joined or left their sites, which isn't counted, whether the host or a guest holds the further holes. It would lie under the less positive charges for a Fermi level below 1.31 eV. The state that is given lies 0.26 eV above it.", "S_O(+5) has a state in which atoms of the host have joined or left their sites, which isn't counted, whether the host or a guest holds the further holes. It would lie under the less positive charges for a Fermi level below 1.03 eV.", "S_O(+6) has a state in which atoms of the host have joined or left their sites, which isn't counted, whether the host or a guest holds the further holes. It would lie under the less positive charges for a Fermi level below 1.29 eV.", "O_i(+2) has a state in which atoms of the host have joined or left their sites to take the further holes, which isn't counted. It would lie under the less positive charges for a Fermi level below 0.57 eV.", "In HSE06 the host traps a hole by itself, 0.24 eV from the band's edge, so a further one that a defect holds no more than 0.05 eV deeper isn't counted."]}, "run_times": ["search of many r²SCAN relaxations, four at a time, in the small cell, 15 runs (80 to 81 atoms): 489 to 3,552 s each on 16 vCPUs (AMD EPYC).", "r²SCAN relaxation, in the main cell, 73 runs: 52 to 453 s each on 8 vCPUs (AMD EPYC, Intel Xeon).", "HSE06 band edges, in the primitive cell (10 atoms): 16 s on 32 vCPUs (AMD EPYC).", "r²SCAN band edges, in the primitive cell, 2 runs (10 atoms): 4 to 44 s each on 32 vCPUs (AMD EPYC).", "HSE06 relaxation, in the main cell, 48 runs: 7 to 31 s each on one H100.", "r²SCAN relaxation, in the large cell: 58 s on 32 vCPUs (AMD EPYC).", "r²SCAN relaxation, in the large cell, 5 runs: 6 to 13 s each on one H100.", "PBE0 relaxation, in the main cell, 6 runs: 6 to 9 s each on one H100.", "PBE0 band edges, in the primitive cell (10 atoms): 13 s on 32 vCPUs (AMD EPYC)."]}